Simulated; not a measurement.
{"subject": "A step of wet etching: the Si–C bond of Si(CH₂SiH₃)(OH)₂–CH₂SiH₃, attacked in water by H₃O⁺ (hydrolysis), with 3 further water molecules", "context": "The cluster is a free molecule that stands for one site of SiC or SiCO, with no lattice to hold it. The etchant is met in acid baths. Clusters and etchants are crossed systematically, so this needn't be a workable etch, and one step's rate isn't a film's etch rate.", "cluster_smiles": "O[Si:1](O)(C[SiH3])[CH2:2][SiH3]", "etchant_smiles": "[OH3+:3]", "numbered_atoms": "1 is the centre, 2 leaves it, and 3 or an atom like it attacks. Protons on N, O, S and halogens are free to move, so the names are of the starting forms.", "total_charge": 1, "method": {"search": "A learned potential (OrbMol-v2), with a correction for the solvent that we fitted to DFT, searched at random for the complexes, intermediates and saddles, with protons passing directly or by way of the other molecules. It kept only paths on which the named etchant breaks the named bond, though a water may bind the centre too, and which leave the cluster's other bonds whole. So an attack by another of the molecules, on another bond or on a capping group may be faster. Most of that search ran on a quicker network that we taught to copy the potential, which then refined the lowest. All structures are closed shells, so no path by way of radicals, or of the solid's own electrons and holes, was searched.", "structures_and_vibrations": "B3LYP-D4 in PySCF, in a C-PCM continuum of water with SMD's radii (but at least 2 Å for metals), then converged the lowest candidates, followed each saddle downhill to both its ends by relaxations in short steps, and gave the vibrations, by differences of its forces. Its basis is def2-SVP on H to F, and def2-TZVP on heavier atoms without the main groups' f functions, with diffuse functions on N, chalcogens and halogens. Every structure, vibration and energy here is from DFT or beyond. ", "energies": "Final energies are single points by PySCF, in the def2-TZVPD basis with density fitting, in SMD's continuum of water at 25 °C, with SMD18's radii for Br and I and at least 2 Å for each metal. Elements past Kr have def2's scalar-relativistic core potentials, and there is no other relativity, no spin–orbit coupling and no counterpoise correction. The second continuum is C-PCM, with 1.2 times the van der Waals radii (1.32 Å for H, and at least 2.4 Å for metals) and no surface tensions. The values in a vacuum are on the same structures. There most ions with two or more negative charges don't bind their last electrons, which only the basis holds in. CCSD(T) is a composite estimate of its basis limit in a vacuum, with ωB97M-V's solvation energy added: Hartree–Fock in quadruple zeta, MP2's correlation extrapolated from triple and quadruple zeta (both by PySCF), and Psi4's DLPNO-CCSD(T) less its local MP2 in triple zeta, with its normal cut-offs, but for a tight one on pairs and looser ones on triples. The bases are jun-cc-pV(n+d)Z for H, B to F and Al to Cl, cc-pwCVnZ for the d block, and aug-cc-pwCVnZ less its highest diffuse shell for the heavier p block, with core potentials from Cu on. The d block's outer cores and the heavier p block's d shells are correlated, and other cores are frozen. On 14 small reactions of ours, the local approximation was 0.014 eV (0.6% of their mean size) from canonical CCSD(T) on average, and at most 0.04 eV (3%), and bound every complex a little too weakly.", "charges_and_bond_orders": "Charges, Wiberg's bond orders (both in intrinsic atomic orbitals) and frontier levels are ωB97M-V's in SMD. Atoms are numbered by their lines in that point's own structure, and angles are in degrees.", "free_energies": "A free energy adds to each method's energy the zero-point and thermal terms of a rigid rotor and harmonic oscillator, with Grimme's free-rotor entropy for soft modes, at 1 mol/L. Each state is the lowest arrangement that was found for it, with no symmetry number or entropy of conformers, so values are for one bond. Changes of conformer and of hydrogen bonds, the moves of protons away from an intermediate's centre or within the reactants' and products' complexes, and a metal's uptake of water are all taken to be fast.", "barriers_and_rates": "The barrier is the largest rise in free energy along the path, from the separate reactants, their complex, or any intermediate that is reached before that rise's top. B3LYP-D4, with estimated thermal terms, judges which minima off the path are so reached. But where such a minimum seemed deep enough to raise the barrier, and its way in lay within about 30 kJ/mol of that top, ωB97M-V at 25 °C settles it for all methods. Every method's barrier is along the path that is lowest by ωB97M-V, which needn't be its own lowest. Rates are Eyring's, with no tunnelling or recrossing. The continuum is that of pure water at 25 °C at every temperature, which is a rough stand-in for a hot or concentrated bath, and its own entropy is counted in the energy. Bringing molecules together costs a gas's entropy here, so a barrier from the separate reactants probably grows too fast with temperature, by roughly 15 kJ/mol in 100 K, and these rates give no reliable activation energy."}, "known_errors": "These calculations missed their check against measurements, in every method. On 31 measured rates of molecules in water, ωB97M-V's barriers are 13 kJ/mol (17%) off on average, which is over a hundredfold in rate. It orders 49 of 53 clearly different pairs of molecules' rates rightly, but its differences are about as far off as the measured ones are large. Against 19 etch rates of Si, Ge and their compounds, each taken as one site's barrier, it's 27 kJ/mol (30%) off, and orders only 16 of 21 clear pairs rightly, so it doesn't predict selectivities. Its 22 activation energies are 30 kJ/mol (51%) too low on average. No molecule tested an oxidation, fluoride's attack on Si, or any bond of Si or Ge but Si–O, and nothing tested HfO₂, ZrO₂, a low-k film or any III–V compound but AlN. H₃O⁺ has to stay beside the bond, and one of its own few waters attacks, so its barrier is probably higher than in a bath. Water's own path also runs in such a bath, so a barrier above water's doesn't mean that this etchant slows the step. In our own tests, three new searches in place of the one, with an earlier and less thorough way of following them up, moved 102 barriers by 4 kJ/mol (6%) on average, 13 of them by over 10, and by at most 26. Converging and vibrating the structures again in a triple-zeta basis on every atom moved 21 smaller cases' barriers by 1.2 kJ/mol (1.4%) on average, and by at most 4. The forces leave out the grid's response. Adding it, on a finer grid, moved 34 structures' free energies by 0.3 kJ/mol on average (0.4% of a typical barrier), and by at most 3.", "separate_reactants": {"about": "The zero of every level is the cluster alone at 1 mol/L, and the etchant together with its waters at 1 mol/L, each in the continuum.", "cluster": {"centre": "Si2", "centre's_charge": 1.73, "centre's_neighbours": [{"atoms": "Si2–C6", "group": "CH₂(Si), which leaves", "length_ang": 1.855, "bond_order": 0.8, "charge": -1.12}, {"atoms": "Si2–O1", "group": "OH", "length_ang": 1.662, "bond_order": 0.74, "charge": -0.91, "hydrogen_bonds_accepted": 0, "angle_from_the_leaving_atom": 105}, {"atoms": "Si2–O3", "group": "OH", "length_ang": 1.662, "bond_order": 0.75, "charge": -0.91, "hydrogen_bonds_accepted": 0, "angle_from_the_leaving_atom": 111}, {"atoms": "Si2–C4", "group": "CH₂(Si)", "length_ang": 1.855, "bond_order": 0.79, "charge": -1.13, "angle_from_the_leaving_atom": 114}], "highest_filled_eV": -10.302, "lowest_empty_eV": 0.844}, "etchant_with_its_waters": {"molecules": "H₃O⁺ + 3 H₂O", "highest_filled_eV": -12.24, "imaginary_modes_counted_as_real_per_cm": ["30i"]}}, "mechanism": "direct: no adduct of the new group was found to lie on the path", "lowest_path_found": [{"point": "the reactants' complex", "molecules": "Si₃C₂H₁₂O₂ + H₃O⁺ + 3 H₂O", "free_energy_at_25_C_kJ_per_mol": {"ωB97M-V": 29.4, "PBE0-D3(BJ)": 21.3, "r²SCAN-D4": 22.4, "LC-ωPBE-D3(BJ)": 29.3, "CCSD(T)": 31.8, "ωB97M-V in C-PCM": 27.8}, "energy_without_thermal_terms_by_ωB97M-V_kJ_per_mol": -39.7, "centre": "Si2", "centre's_charge": 1.73, "centre's_neighbours": [{"atoms": "Si2–C6", "group": "CH₂(Si), which leaves", "length_ang": 1.85, "bond_order": 0.8, "charge": -1.12}, {"atoms": "Si2–O1", "group": "OH", "length_ang": 1.653, "bond_order": 0.76, "charge": -0.89, "hydrogen_bonds_accepted": 1, "angle_from_the_leaving_atom": 108}, {"atoms": "Si2–O3", "group": "OH", "length_ang": 1.682, "bond_order": 0.68, "charge": -0.86, "hydrogen_bonds_accepted": 1, "angle_from_the_leaving_atom": 110}, {"atoms": "Si2–C4", "group": "CH₂(Si)", "length_ang": 1.855, "bond_order": 0.8, "charge": -1.12, "angle_from_the_leaving_atom": 114}]}, {"point": "saddle 1", "what": "Between the two ends of its descents, H31 moves from O11 to C6.", "unstable_mode_per_cm": "1274i", "that_mode_mostly_changes": ["O11–H31", "C6–H31"], "free_energy_at_25_C_kJ_per_mol": {"ωB97M-V": 158.2, "PBE0-D3(BJ)": 148.5, "r²SCAN-D4": 141.6, "LC-ωPBE-D3(BJ)": 160.7, "CCSD(T)": 164.7, "ωB97M-V in C-PCM": 153.7}, "energy_without_thermal_terms_by_ωB97M-V_kJ_per_mol": 93.4, "centre": "Si2", "centre's_charge": 1.76, "centre's_neighbours": [{"atoms": "Si2–C6", "group": "CH₃(Si), which leaves", "length_ang": 1.955, "bond_order": 0.55, "charge": -1.12}, {"atoms": "Si2–O1", "group": "OH", "length_ang": 1.631, "bond_order": 0.81, "charge": -0.92, "hydrogen_bonds_accepted": 0, "angle_from_the_leaving_atom": 109}, {"atoms": "Si2–O3", "group": "OH", "length_ang": 1.631, "bond_order": 0.81, "charge": -0.92, "hydrogen_bonds_accepted": 0, "angle_from_the_leaving_atom": 109}, {"atoms": "Si2–C4", "group": "CH₂(Si)", "length_ang": 1.842, "bond_order": 0.83, "charge": -1.11, "angle_from_the_leaving_atom": 106}], "other_changing_bonds": [{"atoms": "C6–H31", "length_ang": 1.373, "bond_order": 0.42}, {"atoms": "O11–H31", "length_ang": 1.291, "bond_order": 0.36}], "other_imaginary_modes_counted_as_real_per_cm": ["12i"]}, {"point": "intermediate 1", "what": "an intermediate with the bond whole", "molecules": "Si₃C₂H₁₃O₂⁺ + 4 H₂O", "free_energy_at_25_C_kJ_per_mol": {"ωB97M-V": 126.8, "PBE0-D3(BJ)": 124.3, "r²SCAN-D4": 116.9, "LC-ωPBE-D3(BJ)": 138.0, "CCSD(T)": 134.4, "ωB97M-V in C-PCM": 118.5}, "energy_without_thermal_terms_by_ωB97M-V_kJ_per_mol": 66.2, "centre": "Si2", "centre's_charge": 1.82, "centre's_neighbours": [{"atoms": "Si2–C6", "group": "CH₃(Si), which leaves", "length_ang": 2.358, "bond_order": 0.2, "charge": -0.94}, {"atoms": "Si2–O1", "group": "OH", "length_ang": 1.592, "bond_order": 0.92, "charge": -0.89, "hydrogen_bonds_accepted": 0, "angle_from_the_leaving_atom": 100}, {"atoms": "Si2–O3", "group": "OH", "length_ang": 1.591, "bond_order": 0.92, "charge": -0.89, "hydrogen_bonds_accepted": 0, "angle_from_the_leaving_atom": 100}, {"atoms": "Si2–C4", "group": "CH₂(Si)", "length_ang": 1.816, "bond_order": 0.89, "charge": -1.11, "angle_from_the_leaving_atom": 101}]}, {"point": "held point 1", "what": "No lower saddle was found for this part, in which Si2–O11 forms and Si2–C6 breaks. In its place this is the structure relaxed with Si2–O11 held apart, from which DFT falls to the bonded side when it's let go.", "force_left_on_that_bond_eV_per_ang": 0.01, "free_energy_at_25_C_kJ_per_mol": {"ωB97M-V": 149.3, "PBE0-D3(BJ)": 152.9, "r²SCAN-D4": 148.1, "LC-ωPBE-D3(BJ)": 157.6, "CCSD(T)": 155.2, "ωB97M-V in C-PCM": 151.5}, "energy_without_thermal_terms_by_ωB97M-V_kJ_per_mol": 104.0, "centre": "Si2", "centre's_charge": 1.83, "centre's_neighbours": [{"atoms": "Si2–C6", "group": "CH₃(Si), which leaves", "length_ang": 2.29, "bond_order": 0.23, "charge": -0.95}, {"atoms": "Si2–O1", "group": "OH", "length_ang": 1.596, "bond_order": 0.89, "charge": -0.88, "hydrogen_bonds_accepted": 1, "angle_from_the_leaving_atom": 100}, {"atoms": "Si2–O3", "group": "OH", "length_ang": 1.608, "bond_order": 0.88, "charge": -0.86, "hydrogen_bonds_accepted": 0, "angle_from_the_leaving_atom": 100}, {"atoms": "Si2–C4", "group": "CH₂(Si)", "length_ang": 1.814, "bond_order": 0.9, "charge": -1.11, "angle_from_the_leaving_atom": 102}, {"atoms": "Si2–O11", "group": "OH₂", "length_ang": 3.77, "bond_order": 0, "charge": -0.86, "hydrogen_bonds_accepted": 0, "angle_from_the_leaving_atom": 172}]}, {"point": "the products' complex", "molecules": "Si₂CH₈O₃ + SiCH₆ + H₃O⁺ + 2 H₂O", "energy_without_thermal_terms_by_ωB97M-V_kJ_per_mol": -113.9, "centre": "Si2", "centre's_charge": 1.84, "centre's_neighbours": [{"atoms": "Si2–C6", "group": "CH₃(Si), which leaves", "length_ang": 4.379, "bond_order": 0, "charge": -0.88}, {"atoms": "Si2–O1", "group": "OH", "length_ang": 1.629, "bond_order": 0.79, "charge": -0.91, "hydrogen_bonds_accepted": 0}, {"atoms": "Si2–O3", "group": "OH", "length_ang": 1.66, "bond_order": 0.71, "charge": -0.88, "hydrogen_bonds_accepted": 1}, {"atoms": "Si2–C4", "group": "CH₂(Si)", "length_ang": 1.838, "bond_order": 0.81, "charge": -1.13}, {"atoms": "Si2–O8", "group": "OH", "length_ang": 1.666, "bond_order": 0.7, "charge": -0.87, "hydrogen_bonds_accepted": 1}]}], "barrier": {"range_over_the_methods_kJ_per_mol": 16.6, "that_range_as_percent_of_ωB97M-V's_barrier": 10, "by_ωB97M-V_it_runs": "from the separate reactants to saddle 1", "its_parts_by_ωB97M-V_kJ_per_mol": {"energy_in_a_vacuum": 45.9, "the_continuum": 47.6, "zero_point_energy": 5.5, "thermal_enthalpy": -5.1, "minus_T_times_entropy": 64.4}, "the_same_rise_by_the_structures'_B3LYP-D4_kJ_per_mol": 154.5}, "rates": [{"celsius": 25, "barrier_by_ωB97M-V_kJ_per_mol": 158.2, "log10_of_the_rate_per_second_with_1_mol_per_L_of_etchant": {"ωB97M-V": -14.9, "PBE0-D3(BJ)": -14.0, "r²SCAN-D4": -13.2, "LC-ωPBE-D3(BJ)": -15.4, "CCSD(T)": -16.1, "ωB97M-V in C-PCM": -14.1}, "log10_of_the_dilute_rate_constant_from_the_separate_reactants_by_ωB97M-V_L_per_mol_s": -14.9}, {"celsius": 80, "barrier_by_ωB97M-V_kJ_per_mol": 169.6, "log10_of_the_rate_per_second_with_1_mol_per_L_of_etchant": {"ωB97M-V": -12.2, "PBE0-D3(BJ)": -10.9, "r²SCAN-D4": -10.2, "LC-ωPBE-D3(BJ)": -12.6, "CCSD(T)": -13.2, "ωB97M-V in C-PCM": -11.5}}, {"celsius": 160, "barrier_by_ωB97M-V_kJ_per_mol": 185.9, "log10_of_the_rate_per_second_with_1_mol_per_L_of_etchant": {"ωB97M-V": -9.5, "PBE0-D3(BJ)": -8.3, "r²SCAN-D4": -7.5, "LC-ωPBE-D3(BJ)": -9.8, "CCSD(T)": -10.2, "ωB97M-V in C-PCM": -8.9}}], "net_reaction": {"about": "That bond's reaction with the neutral reagent, between separate molecules in the continuum with no explicit water, each at 1 mol/L but for water, which is pure. Against eight measured equilibria, ωB97M-V's net reactions are 28 kJ/mol (109%) too favourable for the four in which HF replaces a borate's OH, and 6 (47%) off on average for the rest.", "smiles": "O + O[Si](O)(C[SiH3])C[SiH3] >> C[SiH3] + O[Si](O)(O)C[SiH3]", "free_energy_at_25_C_kJ_per_mol": {"ωB97M-V": -98.0, "PBE0-D3(BJ)": -90.9, "r²SCAN-D4": -101.5, "LC-ωPBE-D3(BJ)": -90.5, "CCSD(T)": -97.0, "ωB97M-V in C-PCM": -104.5}, "energy_without_thermal_terms_by_ωB97M-V_kJ_per_mol": -82.6}, "other_saddles_or_held_points": {"about": "These are the structures' own B3LYP-D4 energies, with no thermal terms, above the reactants' complex. None is on the paths above.", "list": [{"between": ["the products' complex", "an intermediate with the bond broken and nothing in its place"], "is_a_saddle": false, "energy_kJ_per_mol": 86.6, "changing_bonds_ang": ["Si–O 3.37"]}, {"between": ["an intermediate with the bond broken and nothing in its place", "an intermediate with the bond broken and nothing in its place"], "is_a_saddle": true, "energy_kJ_per_mol": 88.1, "changing_bonds_ang": ["O–H 1.21", "O–H 1.20"]}, {"between": ["the reactants' complex", "an intermediate with the bond broken and nothing in its place"], "is_a_saddle": true, "energy_kJ_per_mol": 162.9, "changing_bonds_ang": ["Si–C 2.02", "C–H 1.26", "O–H 1.47"]}]}, "starts_in_the_search": 9521, "series": ["Si(OH)–CH₂SiH₃, with OH or CH₂SiH₃ on the centre, in which what changes is the number of CH₂SiH₃ groups on the centre", "Si(CH₂SiH₃)(OH)₂–CH₂SiH₃ with each etchant"], "structures_ang": {"the separate cluster": ["O 1.042 0.688 -1.441", "Si 0.174 0.685 -0.023", "O -0.457 2.194 0.269", "C -1.299 -0.437 -0.143", "Si -2.677 0.090 -1.296", "C 1.397 0.197 1.283", "Si 2.292 -1.432 1.056", "H 0.579 0.899 -2.266", "H 0.158 2.925 0.436", "H -0.941 -1.431 -0.462", "H -1.728 -0.563 0.868", "H -3.661 -1.008 -1.486", "H -3.403 1.269 -0.760", "H -2.137 0.452 -2.635", "H 2.158 0.995 1.364", "H 0.865 0.164 2.250", "H 3.185 -1.392 -0.131", "H 1.329 -2.549 0.870", "H 3.127 -1.745 2.246"], "the reactants' complex": ["O -0.883 0.018 0.117", "Si 0.591 -0.118 0.853", "O 1.650 0.636 -0.215", "C 1.076 -1.898 1.047", "Si -0.115 -3.018 1.963", "C 0.539 0.824 2.444", "Si -0.008 2.616 2.381", "O -1.339 -1.739 -1.907", "O 0.747 1.662 -2.429", "O 0.236 -0.442 -3.760", "O -1.521 2.239 -1.390", "H -1.095 -0.636 -0.597", "H 2.597 0.677 -0.009", "H 2.051 -1.933 1.565", "H 1.235 -2.323 0.039", "H -1.408 -3.115 1.237", "H 0.445 -4.389 2.091", "H -0.389 -2.503 3.330", "H 1.552 0.794 2.884", "H -0.124 0.287 3.146", "H -1.413 2.728 1.912", "H 0.850 3.404 1.459", "H 0.077 3.235 3.730", "H -1.036 -2.633 -1.680", "H -2.274 -1.844 -2.147", "H 0.541 0.836 -3.022", "H -0.161 2.005 -2.087", "H 1.197 1.294 -1.599", "H -0.367 -0.961 -3.172", "H -0.263 -0.288 -4.578", "H -1.433 1.518 -0.721", "H -1.553 3.065 -0.883"], "saddle 1": ["O -0.973 1.228 -0.519", "Si 0.464 1.089 0.239", "O 1.556 0.154 -0.531", "C 1.180 2.771 0.460", "Si 1.519 3.763 -1.098", "C 0.168 0.371 2.034", "Si -0.277 -0.768 3.520", "O -0.973 -2.338 -3.092", "O 0.943 -2.421 -1.128", "O -2.387 -0.996 -1.153", "O -0.773 -1.792 0.806", "H -1.524 0.450 -0.786", "H 1.382 -0.786 -0.787", "H 2.128 2.673 1.016", "H 0.496 3.361 1.095", "H 2.127 5.072 -0.745", "H 2.457 3.041 -1.995", "H 0.262 4.021 -1.846", "H 1.219 0.538 2.339", "H -0.451 1.231 2.356", "H 0.073 0.005 4.732", "H -1.725 -1.062 3.501", "H 0.526 -2.006 3.450", "H 1.605 -3.125 -1.209", "H -1.332 -3.178 -3.421", "H -0.750 -1.829 -3.888", "H 0.348 -2.488 -1.914", "H -1.536 -1.576 0.200", "H -2.007 -1.478 -1.928", "H -3.351 -1.010 -1.252", "H -0.305 -0.714 1.339", "H -0.089 -2.199 0.205"], "intermediate 1": ["O 0.308 -1.095 -1.202", "Si -0.284 -1.171 0.273", "O -1.500 -0.243 0.710", "C -0.281 -2.827 1.016", "Si -1.576 -4.033 0.347", "C 1.464 -0.121 1.458", "Si 2.840 0.907 2.284", "O -1.999 1.834 -2.877", "O 0.650 1.125 -2.476", "O -1.897 2.134 -0.210", "O 0.805 2.740 -0.334", "H 0.449 -0.238 -1.732", "H 1.004 3.680 -0.466", "H -0.443 -2.722 2.102", "H 0.715 -3.276 0.863", "H -2.939 -3.498 0.581", "H -1.426 -5.329 1.051", "H -1.378 -4.236 -1.109", "H 1.996 -0.965 0.993", "H 0.796 -0.403 2.285", "H 3.534 0.055 3.277", "H 2.220 2.073 2.951", "H 3.787 1.352 1.238", "H -1.061 1.538 -2.919", "H -2.521 1.072 -3.172", "H -2.069 2.064 -1.189", "H 1.398 1.154 -3.094", "H 0.842 1.789 -1.757", "H -1.682 0.694 0.355", "H -2.638 2.629 0.173", "H -0.165 2.697 -0.174", "H 1.049 0.618 0.752"], "held point 1": ["O -0.880 1.036 -0.141", "Si 0.144 0.291 0.831", "O -0.091 0.418 2.417", "C 0.765 -1.326 0.294", "Si 0.924 -1.648 -1.559", "C 1.986 1.630 0.586", "Si 3.540 2.726 0.340", "O -2.999 -0.369 -1.396", "O -1.176 -4.278 -0.199", "O -1.937 3.299 0.435", "O -2.742 -2.133 0.809", "H -1.315 1.937 0.072", "H -2.874 -1.552 0.030", "H 0.071 -2.077 0.712", "H 1.744 -1.491 0.776", "H 1.619 -2.940 -1.764", "H 1.716 -0.563 -2.191", "H -0.416 -1.697 -2.187", "H 1.807 1.278 -0.442", "H 1.252 2.349 0.981", "H 3.192 3.803 -0.612", "H 3.917 3.285 1.656", "H 4.619 1.870 -0.201", "H -2.244 0.172 -1.088", "H -2.661 -0.831 -2.178", "H -2.866 3.208 0.704", "H -1.349 -4.376 -1.148", "H -1.451 -5.127 0.182", "H -0.495 1.198 2.833", "H -1.953 3.907 -0.322", "H -2.198 -2.875 0.470", "H 2.352 0.877 1.301"], "the products' complex": ["O -0.742 1.223 -0.211", "Si 0.135 1.059 1.151", "O 0.752 -0.472 1.331", "C -0.879 1.576 2.595", "Si -2.490 0.663 2.917", "C -0.233 -2.192 -1.758", "Si -1.954 -2.041 -1.048", "O 1.504 1.980 0.917", "O 2.757 1.161 -1.288", "O 2.912 -1.150 -0.290", "O 0.560 1.158 -2.688", "H -0.325 1.162 -1.100", "H 0.149 -1.206 1.528", "H -0.255 1.487 3.502", "H -1.120 2.647 2.474", "H -3.139 1.196 4.142", "H -3.428 0.825 1.778", "H -2.238 -0.788 3.113", "H -0.273 -2.339 -2.850", "H 0.349 -1.284 -1.549", "H -2.737 -3.284 -1.292", "H -1.909 -1.824 0.423", "H -2.700 -0.912 -1.661", "H 2.133 2.081 1.650", "H 0.296 -3.050 -1.312", "H 2.145 -1.060 0.325", "H 2.392 1.621 -0.472", "H 1.982 1.155 -1.944", "H 2.890 0.171 -0.970", "H 2.664 -1.859 -0.906", "H 0.393 0.374 -3.236", "H 0.410 1.922 -3.269"]}, "run_times": ["search by a learned potential (OrbMol-v2) plus a model of solvation (32 atoms): 1,058 s on 32 vCPUs (AMD EPYC).", "convergence of saddles, with the descents to their ends, by B3LYP-D4 in C-PCM water, in PySCF, 7 runs (32 atoms): 324 to 3,124 s each on 8 vCPUs (AMD EPYC, Intel Xeon).", "relaxation of the lowest candidates by B3LYP-D4 in C-PCM water, in PySCF, 5 runs (19 to 32 atoms): 153 to 529 s each on 8 vCPUs (AMD EPYC, Intel Xeon).", "vibrations by B3LYP-D4 in C-PCM water, in PySCF, 5 runs (32 atoms): 548 to 855 s each on 32 vCPUs (AMD EPYC, Intel Xeon).", "def2-TZVPD single points in PySCF, in four functionals in SMD water, and in ωB97M-V also in C-PCM and a vacuum, 7 runs (32 atoms): 496 to 937 s each on 8 vCPUs (AMD EPYC, Intel Xeon).", "search by a learned potential (OrbMol-v2) plus a model of solvation, 4 runs (13 to 19 atoms): 36 to 310 s each on 16 vCPUs (AMD EPYC, Intel Xeon).", "vibrations by B3LYP-D4 in C-PCM water, in PySCF (19 atoms): 228 s on 16 vCPUs (AMD EPYC).", "relaxation of the lowest candidates by B3LYP-D4 in C-PCM water, in PySCF, 4 runs (3 to 14 atoms): 17 to 429 s each on 4 vCPUs (AMD EPYC, Intel Xeon).", "vibrations by B3LYP-D4 in C-PCM water, in PySCF, 4 runs (3 to 14 atoms): 7 to 440 s each on 4 vCPUs (AMD EPYC, Intel Xeon).", "search by a learned potential (OrbMol-v2) plus a model of solvation, 2 runs (3 to 8 atoms): 10 to 21 s each on 4 vCPUs (AMD EPYC, Intel Xeon).", "def2-TZVPD single points in PySCF, in four functionals in SMD water, and in ωB97M-V also in C-PCM and a vacuum, 5 runs (3 to 19 atoms): 18 to 308 s each on 4 vCPUs (AMD EPYC, Intel Xeon)."]}